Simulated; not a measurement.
{"formula": "Y3CSe", "space_group": "C2/c", "property": "Bader charges", "method": {"name": "r²SCAN, with Bader's analysis of the density", "program": "our DFT code", "known_error": "In our tests on over 100 crystals, our DFT code's and VASP's mean charges of an element differed by 0.01 e in the median, and by about 0.3 e at most, in perchlorates, where our DFT code's match a calculation with all the electrons."}, "notes": ["Sites are numbered by element in the order of the structure's list, and are given only where an element's atoms differ by 0.05 e or more.", "A Bader charge is not an oxidation state: in a salt it's usually smaller, and in an alloy it also counts how the atoms share the space.", "Our own script averages the atoms' charges, and gives any maximum of the density on a bond between two like atoms of a non-metal or metalloid to those atoms.", "Electrons between the atoms, as in an electride, count as an atom's unless the density has a maximum there."], "caution": "The crystal's structure or ground state is in some doubt; see the notes after the results.", "values": {"mean_charges_e": {"Y": 1.34, "C": -2.43, "Se": -1.59}, "charges_of_unlike_sites_e": {"Y1": 1.69, "Y2": 1.39, "Y3": 0.95}, "mean_basin_volumes_Å3": {"Y": 21.7, "C": 21.9, "Se": 31.8}}, "structure": {"cell": {"a": 13.036, "b": 11.334, "c": 6.505, "beta": 98.37}, "sites": [["Y", "8f", 0.104, 0.0819, 0.1103], ["Y", "8f", 0.103, 0.2381, 0.6107], ["Y", "8f", 0.111, 0.3983, 0.1316], ["C", "4e", 0, 0.252, 0.25], ["C", "4e", 0, 0.921, 0.25], ["Se", "8f", 0.2459, 0.4179, 0.5133]], "relaxed_in": "r²SCAN", "starting_structure": "a calculated one from the Alexandria database"}, "ground_state": {"method": "r²SCAN", "program": "our DFT code", "energy_above_hull_meV_per_atom": 54, "magnetic_order": "ferromagnetic"}, "notes_on_the_results": {"notes": ["The remaining notes are on the crystal's structure and ground state.", "DFT often gives a metal weak moments that the real one lacks, so this one's may not be real."]}, "run_times": {"this_property": ["Our DFT code, r²SCAN single point with Bader charges (20 atoms, 192 k-points, spin-polarised): 2.1 min on 16 vCPUs (AMD EPYC)."]}}